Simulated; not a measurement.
{"formula": "Ni3Si", "space_group": "Pm-3m", "property": "the elastic constants, and the bulk, shear and Young's moduli", "method": {"name": "small strains, starting from the crystal as relaxed in OFR2", "program": "VASP 6.6.1", "run_in": "OFR2", "as_run": ["VASP strained the relaxed crystal, in OFR2."], "in_general": "The cell is strained slightly along each independent direction, its atoms are relaxed, and the elastic constants are read from the stresses, in the ground state's own method and magnetic order. The moduli are Hill's means for a dense polycrystal at 0 K. They say how a perfect crystal gives at first, and nothing of when it yields or breaks. Our DFT code, VASP or ABINIT gives the forces and stresses, and our own scripts fit the constants to them. Outside our DFT code they also relax the atoms, and they correct VASP's stress for its cutoff."}, "notes": ["VASP strained the relaxed crystal, in OFR2."], "values": {"bulk_modulus_in_GPa": 242, "shear_modulus_in_GPa": 117, "Young's_modulus_in_GPa": 303}, "structure": {"cell": {"a": 3.461}, "sites": [["Ni", "3c", 0, 0.5, 0.5], ["Si", "1a", 0, 0, 0]], "relaxed_in": "OFR2", "starting_structure": "a calculated one from the Materials Project"}, "notes_on_the_results": {"notes": ["Elastic constants in GPa (atoms relaxed under strains of about 2%): C₁₁ = 353, C₁₂ = 186, C₄₄ = 147.", "A polycrystal, by Hill's mean: bulk modulus 242 GPa, shear modulus 117 GPa, Young's modulus 303 GPa, Poisson's ratio 0.29."]}, "run_times": {"this_calculation": ["The learned potential PET-OMat, finite-difference Hessian to precondition DFT's relaxation, 2 runs (4 atoms): 1 s each on 4 vCPUs (AMD EPYC).", "VASP, OFR2 relaxation in a fixed cell for the elastic constants, 2 runs (4 atoms, 21×21×21 k-mesh, 1 step): 5.2 to 5.6 min each on 32 vCPUs (AMD EPYC).", "Together these used 5.8 vCPU-hours."]}}